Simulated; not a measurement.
{"formula": "RbPaV2O7", "space_group": "P4/mmm", "property": "refractive index and optical absorption", "method": {"name": "r²SCAN by independent particles, moved to HSE06's gap, without excitons, local fields, phonons or spin–orbit coupling", "program": "dft", "known_error": "We have no test on magnets, and in our tests on 54 other crystals with direct gaps over 1.2 eV, it missed the refractive index measured below the gap by 3% on average."}, "notes": ["HSE06 can hold up moments and open a false gap in a compound that is really a metal, as many with one d electron or a mixed valence are.", "The onsets share the error of HSE06's gap. In our tests on seven magnetic oxides of Ti or V, HSE06's gap was 0.9 to 2.2 eV wider than the measured one.", "The remaining notes are on the crystal's structure and ground state.", "Few compounds of Pa have been made, so a missing competing phase is likelier than usual.", "r²SCAN can choose the wrong magnetic order, or give one to a crystal that really has none."], "caution": "Some of these results are doubtful; see the notes after them.", "structure": {"cell": {"a": 3.724, "c": 10.595}, "sites": [["Rb", "1a", 0, 0, 0], ["Pa", "1b", 0, 0, 0.5], ["V", "2h", 0.5, 0.5, 0.2981], ["O", "1d", 0.5, 0.5, 0.5], ["O", "2h", 0.5, 0.5, 0.1433], ["O", "4i", 0, 0.5, 0.3513]], "relaxed_in": "r²SCAN", "starting_structure": "a calculated one from the Alexandria database"}, "values": {"refractive_index_at_long_wavelengths": 2.24, "electronic_permittivity": 5.02, "refractive_index_at_589_nm": 2.45, "refractive_index_at_589_nm_by_polarisation": {"across c": 2.44, "along c": 2.47}, "birefringence_at_long_wavelengths": 0.078, "birefringence_at_589_nm": 0.028, "abbe_number": null, "onset_of_direct_absorption_at_1_per_μm_eV": 2.45, "onset_above_band_gap_eV": 0.32, "onset_of_direct_absorption_at_10_per_μm_eV": 2.63, "direct_absorption_at_589_nm_per_μm": 0, "efficiency_of_an_ideal_solar_cell_0.5_μm_thick_by_direct_absorption_percent": 12.3}, "ground_state": {"method": "r²SCAN", "program": "dft", "energy_above_hull_meV_per_atom": 86, "magnetic_order": "antiferromagnetic"}, "notes_on_the_results": {"notes": ["Every transition is moved up by 1.74 eV, which makes the least direct gap 2.15 eV, as in HSE06. That is also its band gap, to within 0.02 eV.", "The transition across r²SCAN's least direct gap is forbidden or nearly so: its Kane energy 2|p|²/m is under 0.01 eV. The first transition at that point whose mean Kane energy is 1 eV or more lies 2.43 eV higher.", "Some polarisation reaches 1 per μm at 2.44 eV, and at 2.55 eV all of them do, a spread of 0.11 eV. By axis, it is first reached at 2.44 eV across c and 2.55 eV along c.", "Up to 9 eV, the mean ε₂, smoothed by 0.1 eV, has 5 peaks, of which the lowest in energy and the most prominent are 3.9 at 2.7 eV, 2.3 at 3.4 eV, 3.1 at 5.3 eV and 6.6 at 7.5 eV.", "The mean index rises by 0.4356 from 656 to 486 nm, for an Abbe number of 3.3, which doesn't count, since the crystal absorbs at or near those wavelengths.", "Sunlight (AM1.5G) offers 11.9 mA/cm² above the band gap of 2.13 eV, of which a film 500 nm thick on a mirror, with no reflection at its front, absorbs 7.3. With only the radiative loss of a perfect absorber with that gap, a film's efficiency would be 12.3%. That is as uncertain as the absorption near the edge.", "The shift exceeds the gap that it corrects, so the strength of the absorption near the edge is uncertain. Where that absorption is strong, the index is uncertain too, even at long wavelengths. In a magnet one shift for all transitions is crude, and those within an ion's own shell, which colour many such crystals, are missing. If p, d or f levels of Pa form a band edge, spin–orbit coupling mixes them, which can brighten a weak or forbidden transition, though not one that parity forbids, and can shrink the spread between polarisations. r²SCAN misplaces the f levels of Pa, so the transitions from or to them are unreliable.", "Spin–orbit coupling, which is left out, narrows the band gap by an estimated 0.08 eV, and may move the onsets by as much. The absorption at 589 nm could then be much stronger.", "The remaining notes are on the crystal's structure and ground state.", "Without a U, the gap in r²SCAN of a compound with moments on an open d shell can be several times too narrow."]}, "run_times": {"this_property": ["HSE06 single point with band energies (22 atoms, 25 k-points, bands at 4 k-points, spin-polarised): 3.7 min on 16 vCPUs (Intel Xeon).", "r²SCAN single point with independent-particle optics, 2 runs (22 atoms, 147 k-points, spin-polarised): 30 s (1 k-point for the optics, 70 empty bands) and 15 min (109 empty bands, k·p interpolation between the k-points) on 16 vCPUs (Intel Xeon).", "Together these used 5.1 vCPU-hours."]}}